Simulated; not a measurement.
{"formula": "C12H4O2S5", "space_group": "P-1", "property": "effective masses", "method": {"name": "r²SCAN+rVV10 without spin–orbit coupling or phonons, as the bare bands' conductivity masses, averaged over each edge's carriers at 300 K", "program": "The DFT code and BoltzTraP2 26.3.1", "known_error": "We have no test on crystals of molecules, whose masses depend strongly on the functional, and whose real carriers often hop as small polarons."}, "notes": ["A carrier's mass is the harmonic mean over directions.", "The distance to the next band is the least at one k-point, among the states within 0.1 eV of the edge.", "A density-of-states mass gives the effective density of states at 300 K, and can lie under the conductivity mass where a band isn't parabolic.", "Values are capped at 50 mₑ. A heavier mass is only rough, and the interpolation's noise can make it far too light.", "Coordinates of k are in the reciprocal axes of the conventional cell."], "caution": "The crystal's structure or ground state is in some doubt; see the notes after the results.", "values": {"electron_mass_mₑ": 2.8, "electron_masses_by_direction_mₑ": {"at 23° from [011]": 1.9, "at 21° from the normal to the bc plane": 2.9, "at 10° from [11−1]": 5.4}, "electron_density_of_states_mass_mₑ": 2.5, "effective_density_of_conduction_states_at_300_K_per_cm3": 1e+20, "conduction_bottom_at": "zone-boundary point k = (0, 0, 0.5)", "distance_to_the_next_conduction_band_eV": 0.32, "hole_mass_mₑ": 1.7, "hole_masses_by_direction_mₑ": {"at 16° from [111]": 1.1, "at 17° from [1−1−1]": 1.2, "at 19° from [01−1]": "over 50"}, "hole_density_of_states_mass_mₑ": 3.6, "effective_density_of_valence_states_at_300_K_per_cm3": 1.7e+20, "valence_top_at": "zone-boundary point k = (0, 0.5, 0)", "distance_to_the_next_valence_band_eV": 0.77}, "structure": {"cell": {"a": 7.168, "b": 7.641, "c": 10.747, "alpha": 90.34, "beta": 86.43, "gamma": 85.2}, "sites": [["C", "2i", 0.1276, 0.4275, 0.3663], ["C", "2i", 0.149, 0.253, 0.3965], ["C", "2i", 0.1881, 0.149, 0.2879], ["C", "2i", 0.1932, 0.2431, 0.1785], ["C", "2i", 0.22, 0.1355, 0.0678], ["C", "2i", 0.2334, 0.9572, 0.091], ["C", "2i", 0.2658, 0.8552, 0.9812], ["C", "2i", 0.2729, 0.9606, 0.8745], ["C", "2i", 0.3028, 0.8601, 0.7632], ["C", "2i", 0.3217, 0.68, 0.7865], ["C", "2i", 0.3574, 0.5739, 0.6782], ["C", "2i", 0.3648, 0.6758, 0.574], ["H", "2i", 0.1017, 0.5402, 0.4275], ["H", "2i", 0.1364, 0.2041, 0.4907], ["H", "2i", 0.3779, 0.432, 0.6773], ["H", "2i", 0.3893, 0.634, 0.4779], ["O", "2i", 0.0499, 0.8386, 0.2957], ["O", "2i", 0.3926, 0.8381, 0.2934], ["S", "2i", 0.1513, 0.4624, 0.2088], ["S", "2i", 0.2172, 0.9211, 0.2546], ["S", "2i", 0.2433, 0.1817, 0.9119], ["S", "2i", 0.2995, 0.6335, 0.9442], ["S", "2i", 0.3286, 0.8974, 0.6059]], "relaxed_in": "r²SCAN+rVV10", "starting_structure": "a measured one from the Crystallography Open Database"}, "ground_state": {"method": "r²SCAN+rVV10", "program": "dft", "energy_above_hull_meV_per_atom": 327, "magnetic_order": "none"}, "notes_on_the_results": {"notes": ["The valence band comes within 0.02 eV of its top at the zone-boundary point k = (0, 0, 0.5) too.", "Holes, whose edge lies at the zone-boundary point k = (0, 0.5, 0): 1.11 mₑ at 16° from [111], 1.17 at 17° from [1−1−1] and 3800 at 19° from [01−1], with a harmonic mean of 1.71. Their band comes within 0.02 eV of that edge at the zone-boundary point k = (0, 0, 0.5), where the gap counts as direct. Their density-of-states mass, with all bands and valleys, is 3.60 mₑ. At the edge's own wavevector, the next band lies 0.93 eV lower. Among the states within 0.1 eV of the edge, that vertical distance falls to about 0.77 eV.", "The remaining notes are on the crystal's structure and ground state.", "In our tests on crystals of molecules, so narrow a gap in r²SCAN+rVV10 was typically 25 to 40% narrower than HSE06's, which may itself be too narrow."]}, "run_times": {"this_property": ["r²SCAN+rVV10 single point with band energies, 5 runs (46 atoms, 18 k-points): from 21 s (bands at 50 k-points) to 82 s (bands at 295 k-points) on 16 vCPUs (Intel Xeon), summing to 4.5 min.", "BoltzTraP2, band interpolation and Boltzmann transport (46 atoms, 3 bands, 582 irreducible k-points): 5 s on 4 vCPUs (AMD EPYC).", "Together these used 73 vCPU-minutes."]}}